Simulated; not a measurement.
{"formula": "CrPd6Cu2", "space_group": "C2/m", "property": "Bader charges", "method": {"name": "r²SCAN, with Bader's analysis of the density", "program": "our DFT code", "known_error": "In our tests on over 100 crystals, our DFT code's and VASP's mean charges of an element differed by 0.01 e in the median, and by about 0.3 e at most, in perchlorates, where our DFT code's match a calculation with all the electrons."}, "notes": ["Sites are numbered by element in the order of the structure's list, and are given only where an element's atoms differ by 0.05 e or more.", "A Bader charge is not an oxidation state: in a salt it's usually smaller, and in an alloy it also counts how the atoms share the space.", "Our own script averages the atoms' charges, and gives any maximum of the density on a bond between two like atoms of a non-metal or metalloid to those atoms.", "Electrons between the atoms, as in an electride, count as an atom's unless the density has a maximum there.", "The remaining notes are on the crystal's structure and ground state.", "r²SCAN puts the magnetic metals Cr, Fe and Co too low in energy beside many of their compounds, so one that has been made can seem unstable, most of all where that element is among its competing phases.", "A non-collinear magnetic order, of which none was calculated, may be lower.", "r²SCAN can give a metal moments that are too large, or that the real one lacks, and can choose the wrong order."], "values": {"mean_charges_e": {"Cr": 1.02, "Pd": -0.23, "Cu": 0.19}, "charges_of_unlike_sites_e": {"Pd1": -0.22, "Pd2": -0.1, "Pd3": -0.38}, "mean_basin_volumes_Å3": {"Cr": 10.5, "Pd": 15.6, "Cu": 11.5}}, "structure": {"cell": {"a": 8.454, "b": 3.901, "c": 8.043, "beta": 106.46}, "sites": [["Cr", "2a", 0, 0, 0], ["Pd", "4i", 0.0014, 0, 0.3222], ["Pd", "4i", 0.333, 0, 0.444], ["Pd", "4i", 0.3357, 0, 0.1061], ["Cu", "4i", 0.328, 0, 0.774]], "relaxed_in": "r²SCAN", "starting_structure": "a calculated one from the Alexandria database"}, "ground_state": {"method": "r²SCAN", "program": "our DFT code", "energy_above_hull_meV_per_atom": 24, "magnetic_order": "antiferromagnetic"}, "run_times": {"this_property": ["Our DFT code, r²SCAN single point with Bader charges (18 atoms, 392 k-points, spin-polarised): 2.4 min on 16 vCPUs (AMD EPYC)."]}}